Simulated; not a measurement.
{"step": "tmm* → CH2C(CH)CH2* + H*", "abbreviations": {"tmm": "trimethylenemethane, C4H6"}, "face": "NiAl(100)", "about": "Part of a network of reactions for the thermal atomic layer deposition of NiAl on itself. The slab was cut from the crystal at rev-vdW-DF2's lattice (a = 2.881 Å), and is 8.6 Å thick, with its lowest 57% of atoms held and Al outermost. In rev-vdW-DF2 its surface energy is 26% above that of the lowest face that was tried, (110), at chemical potentials midway between those of the film's equilibria with its two neighbouring solids. In rev-vdW-DF2's tests of this slab with Cl, CO and an adatom, a finer k-mesh than the energies' moved an energy of adsorption by up to 0.02 eV (1.4%), a wider cell (where the site was the same) by 0.007 eV (0.4%), and more held layers by 0.03 eV (1.9%), where the percentages are of those energies' mean size.", "method": "Plane-wave PAW DFT in our DFT code. rev-vdW-DF2 made the structures and vibrations, from starts that learned potentials proposed, and r²SCAN+rVV10, optB88-vdW and RPBE are single points on those structures. optB88-vdW is close kin to rev-vdW-DF2, so their agreement shows little, and RPBE has no dispersion, so it binds large fragments too weakly. A star marks what is adsorbed. Each fragment is alone in its cell on a clean face, where a film that grows is crowded and rough. Energies are electronic, with no zero-point energy unless they say so. The slab is Al48Ni36, with its lowest 48 atoms held, in a cell of 1.00 nm² by 25 Å, with a dipole correction. Its k-mesh is 2×2 shifted for structures and 3×3 shifted for energies, which are extrapolated from a Gaussian smearing of 0.2 eV. Each energy had a search for lower electronic states. rev-vdW-DF2's also tested for a magnet, and the other methods have spin only where it found one. Wavenumbers are with the slab held still, so by the reduced mass the stretch of a bond to one of its atoms is too low, by up to about half where that atom is much the lighter. Reactants and products are each at their lowest found, and apart, from runs that aren't among those timed here. Atoms count as bonded within 1.22 times the sum of their covalent radii plus 0.1 Å, and hollows of different stacking aren't told apart.", "search": "The learned potential PET-MAD began 18 scans and 40 guesses with the bonds half made, and refined the lowest, which it also tried at 24 other places. Another learned potential climbed from 32 copies of the lowest tops. DFT tried 2 of the lowest paths, and a lower one may exist. Moves between sites and conformers are taken to be faster than the step. One calculator jumped between all these structures, which is the likely cause of any warning on its trajectory's energy.", "known_errors": ["Against 15 barriers of small molecules on Ru, Rh, Ir and NiAl, derived from measurements (three are those of functionals that match molecular beams, one of them RPBE), the mean absolute error was 0.41 eV (46% of the mean size) in rev-vdW-DF2, 0.50 (55%) in r²SCAN+rVV10, 0.35 (39%) in optB88-vdW and 0.16 (18%) in RPBE. On average rev-vdW-DF2 put the 7 from the gas 0.56 eV (77%) too low, the 5 splittings on the surface 0.29 eV (31%) too low and the 3 recombinations 0.28 eV (22%) too high. In rev-vdW-DF2, 29 differences between them of over 0.2 eV (0.87 on average) were 58% off, and 86% had the right sign. So rev-vdW-DF2 missed our pass mark (0.2 eV and 25%, with differences under 50% off and 85% right in sign). RPBE met it. Trends between faces are barely tested. No measured case had a halogen, a precursor or a large ligand, or was on Mo or a silicide.", "A random 162 steps were searched again on PET-MAD alone, about three times as hard and from another seed. In rev-vdW-DF2 its top was over 0.1 eV lower (about 14% of a typical barrier) in 24, and that much higher in 11. Only 10 of the lower ones were converged saddles that lead to the products, and those were at most 0.5 eV lower.", "As a test of the program alone, VASP made r²SCAN+rVV10 single points on the same structures for 1099 steps of smaller fragments without spin. Its barriers differed from our DFT code's by a mean 0.004 eV (0.6% of their mean size), and by at most 0.03."], "outcome": "The top is a saddle that was converged on DFT's forces, with a negative curvature along its mode. DFT relaxations from its two sides gave the structures before and after it. Those could stop at 0.05 eV/Å, so either may be a shelf and no true minimum.", "top_above_the_reactants_eV": {"rev-vdW-DF2": 1.51, "r²SCAN+rVV10": 1.6, "optB88-vdW": 1.53, "RPBE": 1.65, "range": "0.14 eV, 9% of their mean size (0.09 eV without RPBE)"}, "reaction_energy_eV": {"rev-vdW-DF2": -0.15, "r²SCAN+rVV10": -0.16, "optB88-vdW": -0.2, "RPBE": -0.05, "range": "0.15 eV, 107% of their mean size (0.05 eV without RPBE)", "signs": "agree"}, "rates": {"about": "By transition-state theory, at kT/h over the highest in free energy of the top and the two sides, with no tunnelling, diffusion or count of equivalent paths. Where two fragments meet, a constant is per site, and is to be multiplied by both coverages. The adsorbate's atoms vibrate harmonically on a rigid slab, with imaginary modes and those under 50 cm⁻¹ raised to that, which understates the entropy of what is loosely bound.", "°C": [200, 300, 400], "forward": {"rev-vdW-DF2_zero_point_change_to_the_top_eV": -0.18, "rev-vdW-DF2_prefactor_over_the_top_at_300_°C_per_s": "8.0e+12", "log10_rate_constant_per_s": {"rev-vdW-DF2": [-1.3, 1.2, 3.0], "r²SCAN+rVV10": [-2.2, 0.5, 2.4], "optB88-vdW": [-1.5, 1.1, 2.9], "RPBE": [-2.8, 0.0, 2.0], "range": [1.5, 1.2, 1.0], "range_without_RPBE": [0.9, 0.7, 0.6]}}, "backward": {"rev-vdW-DF2_zero_point_change_to_the_top_eV": -0.03, "rev-vdW-DF2_prefactor_over_the_top_at_300_°C_per_s": "1.1e+13", "log10_rate_constant_per_s": {"rev-vdW-DF2": [-4.4, -1.3, 0.8], "r²SCAN+rVV10": [-5.4, -2.1, 0.2], "optB88-vdW": [-5.1, -1.9, 0.4], "RPBE": [-4.7, -1.6, 0.6], "range": [1.0, 0.8, 0.6], "range_without_RPBE": [1.0, 0.8, 0.6]}}}, "in_rev-vdW-DF2": {"apart": {"tmm*": "C to 1 Al (×3)", "CH2C(CH)CH2*": "C to 2 Al; C to 1 Al (×2)", "H*": "H to 1 Al"}, "along_the_path": {"before": {"eV_against_the_top_on_the_structures_mesh": -1.5, "parting_C1–H3_Å": 1.1, "bonded": "C to 1 Al (×3)"}, "top": {"eV_against_the_top_on_the_structures_mesh": 0.0, "parting_C1–H3_Å": 1.86, "bonded": "C to 2 Al; H to 1 Al; C to 1 Al (×2)"}, "after": {"eV_against_the_top_on_the_structures_mesh": -1.53, "parting_C1–H3_Å": 4.32, "bonded": "C to 2 Al; H to 1 Al; C to 1 Al (×2)"}}, "at_the_top": {"bonds_to_the_slab_Å": {"C1–Al(s)": [2.03, 2.39], "H3–Al(s)": [1.66], "C5–Al(s)": [2.13], "C8–Al(s)": [2.12]}, "own_bonds_Å": {"C1–C4": 1.48, "C4–C5": 1.44, "C4–C8": 1.43}, "bader_charge_e": -2.18, "bader_charges_e": {"C1": -0.82, "C4": -0.02, "C5": -0.51, "C8": -0.5}, "work_function_eV": {"clean": 4.22, "with_it": 3.92}, "largest_move_of_a_slab_atom_Å": 0.14, "wavenumbers_cm-1": "932i 136 154 183 312 334 387 443 505 569 622 680 751 782 802 856 896 997 1003 1028 1274 1277 1418 1421 1595 2983 2996 3004 3067 3075", "structure_Å": "C1 0.00 0.00 1.69; H2 0.42 0.57 2.53; H3 1.76 -0.60 1.63; C4 -0.69 -1.25 2.08; C5 0.00 -2.51 2.13; H6 1.06 -2.46 2.38; H7 -0.54 -3.32 2.63; C8 -2.11 -1.23 2.12; H9 -2.60 -2.08 2.60; H10 -2.58 -0.26 2.34; Al(s) -0.72 0.99 0.07; Al(s) 1.59 -0.53 -0.02; Al(s) 0.03 -2.98 0.05; Al(s) -2.44 -1.37 0.02"}}, "run_times": ["a search for a fragment's poses with the learned potential PET-MAD (94 atoms): 389 s on 16 vCPUs (Intel Xeon).", "a search for a step's saddles with the learned potential PET-MAD (94 atoms): 757 s on 16 vCPUs (Intel Xeon).", "rev-vdW-DF2 search for a saddle and its ends in our DFT code, with the learned potential PET-MAD choosing the steps (94 atoms): 643 s on 16 vCPUs (AMD EPYC).", "rev-vdW-DF2 relaxation of a slab in our DFT code (84 atoms): 53 s on 16 vCPUs (Intel Xeon).", "rev-vdW-DF2 single point on a slab in our DFT code, with a search for lower electronic states, 3 runs (84 to 94 atoms): 25 to 516 s each on 16 vCPUs (AMD EPYC, Intel Xeon).", "r²SCAN+rVV10 single point on a slab in our DFT code, with a search for lower electronic states, 2 runs (84 to 94 atoms): 174 to 214 s each on 16 vCPUs (Intel Xeon).", "optB88-vdW single point on a slab in our DFT code, with a search for lower electronic states, 2 runs (84 to 94 atoms): 37 to 56 s each on 16 vCPUs (AMD EPYC).", "RPBE single point on a slab in our DFT code, with a search for lower electronic states, 2 runs (84 to 94 atoms): 58 to 97 s each on 16 vCPUs (Intel Xeon).", "searches for saddles and their ends with a learned potential, and not DFT (94 atoms): 14 s on one shared H100.", "rev-vdW-DF2 force constants of an adsorbate by finite differences in our DFT code, 2 runs (94 atoms): 315 to 341 s each on 16 vCPUs (AMD EPYC)."]}